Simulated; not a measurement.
{"material": "amorphous Cu₇₅Zr₂₅", "nominal_atomic_percent": {"Cu": 75.0, "Zr": 25.0}, "how_its_cells_were_made": "The learned potential PET-MAD-S 1.6 cooled 6 melts of about 100 atoms (starting temperature 1700 to 1800 K) at 13 to 14 K/ps, with its pressure corrected to DFT's, to 45% of their starting temperature, and then to 300 K in a few ps. VASP, in r²SCAN at one k-point, without spin, then relaxed each glass's atoms and volume at 0 K. So fast a quench leaves more disorder than a real glass has, and the composition may really crystallise or unmix.", "cell": "Number 6 of 6. One cell's values scatter about the glass's.", "atoms_in_the_cell": {"Cu": 76, "Zr": 25}, "structure": {"method": "A learned potential's quench, relaxed in r²SCAN by VASP.", "cubic_cell_side_angstrom": 11.33, "positions_angstrom": {"Cu": [[1.67, 9.48, 10.08], [3.96, 3.4, 9.87], [11.26, 5.09, 2.78], [8.08, 5.63, 5.52], [3.33, 10.02, 8.47], [6.65, 10.7, 7.58], [10.84, 10.73, 9.66], [4.84, 10.48, 2.0], [1.57, 8.1, 3.1], [5.19, 4.32, 0.58], [6.83, 9.56, 5.56], [0.82, 6.53, 4.93], [1.28, 7.09, 10.75], [0.78, 1.95, 1.36], [1.91, 6.12, 1.7], [9.18, 2.75, 8.34], [5.1, 3.28, 7.52], [8.25, 1.87, 3.35], [7.61, 0.72, 9.74], [0.06, 3.67, 8.96], [3.99, 3.79, 5.4], [0.57, 5.32, 7.07], [8.71, 8.28, 1.53], [9.07, 9.18, 5.23], [0.64, 0.9, 5.82], [6.16, 8.46, 1.42], [10.18, 9.01, 7.71], [9.41, 4.45, 10.32], [7.65, 5.97, 9.59], [6.88, 3.22, 1.98], [2.11, 5.43, 9.06], [7.6, 8.05, 10.78], [10.18, 7.1, 6.34], [9.77, 0.2, 4.55], [2.62, 8.11, 5.22], [3.33, 5.6, 11.13], [9.99, 0.71, 2.01], [0.24, 1.41, 8.28], [9.46, 5.14, 7.7], [10.06, 6.05, 0.73], [2.99, 5.94, 6.6], [7.91, 1.32, 0.92], [3.0, 3.07, 0.76], [0.72, 0.27, 3.38], [6.04, 5.02, 3.44], [10.98, 6.07, 9.25], [2.88, 0.69, 1.77], [10.33, 4.84, 5.21], [4.94, 10.56, 4.49], [8.6, 4.46, 3.46], [4.42, 3.28, 2.83], [10.27, 9.68, 2.86], [1.96, 3.74, 2.73], [9.12, 10.49, 0.25], [3.84, 10.7, 10.99], [7.14, 1.85, 7.48], [8.33, 9.81, 9.22], [9.5, 3.48, 1.38], [7.21, 4.48, 7.51], [2.7, 10.2, 3.4], [5.55, 5.7, 5.91], [4.82, 6.41, 1.86], [11.1, 3.02, 6.6], [3.39, 7.63, 9.48], [2.84, 10.41, 5.94], [0.03, 7.88, 1.43], [5.49, 6.76, 10.89], [2.65, 0.8, 7.43], [7.36, 0.55, 5.32], [0.89, 10.48, 7.72], [4.98, 1.02, 6.15], [8.97, 2.54, 5.75], [1.48, 4.09, 5.08], [6.63, 10.58, 0.19], [4.32, 8.4, 3.4], [5.7, 1.22, 3.32]], "Zr": [[7.6, 10.48, 2.93], [3.31, 8.33, 0.79], [2.39, 3.31, 7.54], [5.2, 1.52, 0.61], [2.94, 1.56, 4.38], [7.47, 5.74, 1.14], [0.72, 4.36, 0.05], [6.52, 3.13, 5.14], [0.72, 10.49, 1.0], [1.36, 7.84, 7.76], [10.18, 8.26, 10.35], [4.93, 1.01, 8.89], [9.77, 7.09, 3.63], [10.14, 1.71, 10.72], [6.66, 7.45, 4.02], [6.95, 3.34, 10.01], [5.62, 9.11, 9.51], [4.7, 8.45, 6.63], [7.67, 7.62, 7.41], [9.36, 0.16, 7.3], [0.36, 9.55, 5.16], [4.99, 5.76, 8.52], [2.06, 1.14, 10.23], [10.87, 2.61, 3.78], [3.37, 5.86, 3.93]]}}, "density": {"method": "The volume that VASP's r²SCAN gave after the learned potential's quench.", "known_error": "Against 31 measured amorphous metals it was 3% high on average, and its root-mean-square error in a change was 9%.", "g_per_cm3": 8.12}, "resistivity": {"method": "Calculated by the Kubo–Greenwood formula, in r²SCAN without spin, by our plane-wave PAW DFT code, at 500 eV on a shifted 3×3×3 mesh. The formula's delta function is broadened to a half-width of 0.1 eV at 1/e of its height. The conductivity is averaged over the axes. The structure is VASP's relaxed one, with no thermal motion, so the temperature enters only by the Fermi function. Spin–orbit coupling, localisation beyond the cell, and a real sample's impurities, voids and surfaces are left out.", "known_error": "It narrowly missed our bar on 93 measured amorphous metals with under 40% of Mn, Fe and Co. It was about 10% low on average, and the root-mean-square error of the logarithm was 26% (32% among films), against 53% for one constant. By a split made afterwards, the 71 that are based on transition metals give 21% against 28%, with 83% of clearly different pairs in the right order, where our bar is 85%. All ten that measure over 300 µΩ cm came out at 0.4 to 0.7 of that. Only one of the 93 held nitrogen, and none was a boride or phosphide of an early transition metal.", "at_300_k_microohm_cm": 171.0, "at_other_broadenings_microohm_cm": {"0.05 eV": 196.0, "0.2 eV": 158.0, "0.4 eV": 155.0}, "notes_on_the_results": {"cautions": ["Among the checked alloys that were calculated at 100 to 200 µΩ cm, one constant did as well as this method (22%), so a small difference from another such alloy may not be real."]}}, "density_of_states": {"method": "Our sums over the same levels, in r²SCAN without spin, by our plane-wave PAW DFT code, each broadened by exp(−x²/s²) with s = 0.15 eV, and counting both spins.", "known_error": "It wasn't checked against measurements. A measured Sommerfeld coefficient is larger than the bare one, by the electrons' coupling to vibrations and spins.", "at_the_fermi_level_per_ev_and_atom": 0.54}, "run_times": ["r²SCAN ground state and Kubo–Greenwood sums in our DFT code (101 atoms): 247 s on 16 vCPUs (AMD EPYC)."]}